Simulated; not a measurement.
{"formula": "FeMoO4", "space_group": "C2/m", "property": "band gap and magnetic moments under pressure", "method": {"name": "r²SCAN+U (U = 2.5 eV on Fe and 2.7 eV on Mo), from cells of slightly less and more volume with the shape and atoms relaxed, at 0 K", "program": "dft", "known_error": "In our tests of r²SCAN on nine mostly stiff crystals without moments, the gap's dE/d ln V was on average 1.0 eV from the measured one and its dE/dP 7 meV per GPa, though a soft crystal's error per GPa can be many times that, and those tests say nothing of a magnet's slopes."}, "notes": ["The remaining notes are on the crystal's structure and ground state.", "In our tests on oxides, the gap in r²SCAN with a U missed measured ones by 0.5 eV on average, and was about as often too wide as too narrow.", "r²SCAN+U can choose the wrong magnetic order, or give one to a crystal that really has none."], "caution": "Some of these results are doubtful; see the notes after them.", "values": {"gap_slope_with_pressure_meV_per_GPa": -47.8, "gap_slope_with_log_volume_eV": 4.55, "least_direct_gap_slope_with_log_volume_eV": 4.55, "log_moment_slope_with_log_volume": 0.04, "hydrostatic_bulk_modulus_GPa": 95.3}, "structure": {"cell": {"a": 10.35, "b": 9.374, "c": 7.111, "beta": 106.38}, "sites": [["Fe", "4g", 0, 0.1822, 0], ["Fe", "4i", 0.2042, 0, 0.3569], ["Mo", "4h", 0, 0.2483, 0.5], ["Mo", "4i", 0.2669, 0, 0.8995], ["O", "4i", 0.1406, 0, 0.0371], ["O", "4i", 0.1934, 0, 0.6436], ["O", "8j", 0.0428, 0.153, 0.3041], ["O", "8j", 0.1365, 0.3461, 0.0367], ["O", "8j", 0.139, 0.3549, 0.6068]], "relaxed_in": "r²SCAN+U (U = 2.5 eV on Fe and 2.7 eV on Mo)", "starting_structure": "a calculated one from the Materials Project"}, "ground_state": {"method": "r²SCAN+U", "program": "dft", "energy_above_hull_meV_per_atom": 19, "band_gap_eV": 1.8, "magnetic_order": "antiferromagnetic"}, "notes_on_the_results": {"notes": ["With 2% less and more volume (steps of 0.02 in ln V), and the shape and atoms relaxed, in the same magnetic order, the pressure changes by +1.99 and −1.83 GPa, which is a bulk modulus of 95.3 GPa. Each 1% of volume changes a by 0.29%, b by 0.41% and c by 0.19%, and the angles too.", "The r²SCAN+U gap changes by −89 meV when squeezed and by +94 meV when stretched, so dE/d ln V is 4.55 eV and dE/dP is −47.8 meV per GPa.", "The gap stays direct, so the least direct gap has nearly the same slope.", "The integral of the spin density's size, which is 0.66 μB per atom, changes by −0.09% when squeezed and by +0.08% when stretched, so d ln m/d ln V is 0.04.", "Its elastic constants didn't settle whether the structure is mechanically stable, and these results are for it with its symmetry kept.", "The remaining notes are on the crystal's structure and ground state.", "Another structure of this formula, one built by analogy with a form of MnMoO₄, in space group P2/c, lies 11 meV per atom below the crystal."]}, "run_times": {"this_property": ["r²SCAN+U relaxation in a fixed cell, 7 runs (48 atoms, 60 k-points, spin-polarised): from 2.9 min (4 steps) to 4.5 min (5 steps) on 16 vCPUs (AMD EPYC), summing to 24 min.", "r²SCAN+U single point with band energies, 3 runs (48 atoms, 60 k-points, spin-polarised): from 87 s (bands at 37 k-points) to 90 s (bands at 31 k-points) on 16 vCPUs (AMD EPYC), summing to 4.5 min.", "Together these used 7.7 vCPU-hours."]}}